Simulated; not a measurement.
{"formula": "CsCdAsSe3", "space_group": "P2_1/c", "property": "point defect", "of": {"defect": "Ge on As's site"}, "method": {"name": "HSE06 supercell at one k-point, with the atoms held where r²SCAN+rVV10 left them after a search in PBEsol, and corrected for its size", "program": "VASP 6.6.1, with our DFT code for the band gap and the permittivities, and pydefect 0.10.1 for the correction", "known_error": "Twenty donors' levels were 0.13 eV from measured ones on average, but the eight deeper than 0.1 eV were 0.3 off and the worst 1.2; it binds localised holes less deeply than our study in r²SCAN, by up to 2 eV in the widest gaps."}, "notes": ["Charges from +1 to −1 were calculated, in a supercell of 48 atoms whose images lie 12.5 Å apart. There, at one mean-value k-point, away from Γ, VASP relaxed ten defect structures with PBEsol, and then, with r²SCAN+rVV10, the best at each charge that the defect held. A relaxation stops, often at its first step in the second functional, once it is predicted to gain under 4 meV more in the first or 8 meV in the second, and that gain is counted. One that runs out of steps may have up to 50 meV left. The size correction (after Kumagai and Oba) uses a static permittivity of 6.5 to 10.5 by axis.", "Only the nearest neighbours are listed, so longer bonds may be left out.", "The remaining notes are on the crystal's structure and ground state.", "The gap in r²SCAN+rVV10 is typically 20 to 30% too narrow, by our tests."], "caution": "Some of these results are doubtful; see the notes after them.", "structure": {"cell": {"a": 10.377, "b": 6.886, "c": 14.674, "beta": 132.18}, "sites": [["Cs", "4e", 0.1169, 0.207, 0.1818], ["Cd", "4e", 0.4818, 0.1714, 0.1425], ["As", "4e", 0.4027, 0.6441, 0.0321], ["Se", "4e", 0.2085, 0.1148, 0.4719], ["Se", "4e", 0.2535, 0.6848, 0.3446], ["Se", "4e", 0.3387, 0.6533, 0.6341]], "relaxed_in": "r²SCAN+rVV10", "starting_structure": "a measured one from the Crystallography Open Database"}, "values": {"host_band_gap_eV": 2.83, "stable_charges": [1, 0, -1], "transition_levels": [{"charges": "+1/0", "above_valence_band_eV": 0.98, "below_conduction_band_eV": 1.85}, {"charges": "0/-1", "above_valence_band_eV": 1.21, "below_conduction_band_eV": 1.62}]}, "ground_state": {"method": "r²SCAN+rVV10", "program": "our DFT code", "energy_above_hull_meV_per_atom": 0, "magnetic_order": "none"}, "notes_on_the_results": {"notes": ["VASP then ran HSE06 on four of the defect's structures and on the perfect cell, with the atoms held. Those are the states that were stable in r²SCAN or might become so, and the hybrid hasn't tested any other charge. The valence-band top is the perfect cell's highest level, moved by r²SCAN's step from its k-point to the true top, and the gap of 2.8 eV is HSE06's by our DFT code.", "As the Fermi level rises through the gap, the defect's charge goes from +1 to 0, then −1. (+1/0) lies 0.98 eV above the valence-band top and 1.85 eV below the conduction-band bottom. (0/−1) lies 1.21 eV above the valence-band top and 1.62 eV below the conduction-band bottom.", "Counting from the valence-band top, the study from r²SCAN+rVV10's energies, in the same gap, has (+1/0) unsettled at 0.58 eV; (0/−1) at 1.34 eV. That study's energy at a charge of 0 isn't plain r²SCAN's, whose self-interaction tends to spread a carrier. The trapped hole's energy is taken from its orbital, as calculated in the same structure without that carrier.", "At a charge of −1, it has 3 Se at 2.45 to 2.55 Å, where As had 3 Se at 2.37 to 2.44 Å. At a charge of 0, with one unpaired electron and 90% of the atoms' spin on one Ge and three Se, it has 3 Se at 2.36 to 2.43 Å, where As had 3 Se at 2.37 to 2.44 Å. At a charge of +1, it has 3 Se at 2.29 to 2.35 Å and 1 As at 2.77 Å, where As had 3 Se at 2.37 to 2.44 Å, and lies 0.6 Å off the site, and 2 Se atoms have moved 0.8 to 1.0 Å towards the defect's site.", "With self-interaction taken out, the study in r²SCAN traps a hole 1.34 eV from the valence-band top, at a charge of 0. Methods can differ by half an eV or more on such a carrier, even on one structure.", "The charge 0 is stable by only 0.11 eV, which is within this method's error, so it may not be stable at all. HSE06 often makes so wide a gap too narrow, by a few tenths of an eV or, in the widest, by over 2 eV, so levels may lie further from one edge or both than is given, and one just inside the true gap may be missed."]}, "run_times": {"this_property": ["Our DFT code, r²SCAN single point (24 atoms, 18 k-points): 27 s on 4 vCPUs (AMD EPYC).", "Our DFT code, r²SCAN single point (24 atoms, 54 k-points): 19 s on 16 vCPUs (AMD EPYC).", "Our DFT code, r²SCAN single point with band energies, 4 runs (24 atoms): from 15 s (45 k-points, bands at 4 k-points) to 35 s (18 k-points, bands at 58 k-points) on 16 vCPUs, summing to 1.7 min.", "Our DFT code, HSE06 single point with band energies (24 atoms, 18 k-points, bands at 3 k-points): 6.3 min on 32 vCPUs (Intel Xeon).", "Our DFT code, r²SCAN DFPT Γ-point phonons, permittivity and Born charges with their ground state (24 atoms, 24 k-points, further k-points of its own for the field's response): 8.0 min on 16 vCPUs (Intel Xeon).", "pydefect, finite-size charge corrections, 20 runs: 2 to 3 s each on 4 vCPUs, summing to 45 s.", "Its runs, timed or not, include those on the perfect crystal, and the semilocal search for the defect's structures."]}}